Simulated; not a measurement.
{"formula": "Ra2Ag5AmS6", "space_group": "C2/m", "property": "orbital make-up of the electronic states", "method": {"name": "r²SCAN, with Löwdin's projections of the states", "program": "our DFT code", "known_error": "In our tests on 61 crystals, our DFT code and VASP agreed within 0.05 eV on a centre and 1 point on a share nine times in ten, but another choice of orbitals often changes a share by 10 to 60% of itself, and typically moves a centre by 0.1 eV, or by 0.3 for an early metal's d and 0.7 for a metal's p."}, "notes": ["Our DFT code projects the states on free atoms' orbitals, made orthogonal by Löwdin's method, and our own script averages over energy, so counts and shares are approximate.", "A shell's centre is the mean energy of the middle 80% of its filled states, over all its element's atoms, and its marks are the means around their 10% and 90% points. Its count includes its share of the bonds, so a formally empty shell has one too.", "Energies are from the Fermi level, and states are counted down to −12 eV, or −17 for Am 6d and S 3p. A shell may have gaps between its marks, so its centre is a mean and needn't be a level. Weight in a distant band can pull a mark far out, and the centre too.", "In reality the 5f states of Am are much changed by spin–orbit coupling and by correlation, which are left out, so their figures are only a rough guide.", "Densities of states are of both spins, and are converged to about 5%, except beside narrow peaks and in dips. Those at the Fermi level are averaged over about 0.1 eV, so beside a steep edge they take in its tail.", "The rest of the states lies in shells that aren't named, such as most elements' outer s, or in no orbital, as between the atoms. Most metals' empty p shells aren't projected on, so their neighbours' counts and shares take in part of that weight.", "The empty d shell of Ra is projected on for the shares, and not for the counts.", "The d shells of Ra and Am are wide enough to take in part of the neighbours' states, so their weight in the filled states and at the Fermi level can be too high.", "The remaining notes are on the crystal's structure and ground state.", "Nearly all the compounds of Am and Ra from which the hull is built are copies of like elements' compounds, so a missing competing phase is likelier than usual.", "A partly filled 5f shell has several states in r²SCAN, and a calculation can end in one that is up to 0.1 eV per atom above the lowest, with another gap and another ranking of the magnetic orders. In our tests against measurement, r²SCAN bound trivalent americium too weakly, by about 0.8 eV for each Am atom, and tetravalent by 0.4. So it can make americium divalent where it really isn't.", "The ground state's moments on americium are the spins alone, without the orbital moments that spin–orbit coupling brings. In trivalent americium, the usual kind, the orbital moment cancels the spin, so americium may really have no moment.", "r²SCAN puts the filled 5f levels of americium too high and the empty ones too low, which can close a gap, and then makes its magnetic order unreliable.", "r²SCAN can give a metal moments that are too large, or that the real one lacks, and can choose the wrong order."], "caution": "The crystal's structure or ground state is in some doubt; see the notes after the results.", "values": {"filled_shells": {"Ag 4d": {"electrons_per_atom": 9.8, "centre_eV": -3.82, "lower_mark_eV": -5.1, "upper_mark_eV": -2.0}, "Am 6d": {"electrons_per_atom": 2.1, "centre_eV": null, "lower_mark_eV": null, "upper_mark_eV": -1.7}, "Am 5f": {"electrons_per_atom": 6.4, "centre_eV": -1.07, "lower_mark_eV": -2.0, "upper_mark_eV": -0.5}, "S 3p": {"electrons_per_atom": 5.0, "centre_eV": -2.78, "lower_mark_eV": -5.0, "upper_mark_eV": -0.9}}, "states_at_the_fermi_level_per_eV_per_atom": 0.15, "mean_states_per_eV_per_atom_in_ranges_from_the_fermi_level": {"−1.5 to 0 eV": 0.73, "−0.3 to 0 eV": 0.15, "0 to 0.3 eV": 0.22, "0 to 1.5 eV": 0.047}, "shares_at_the_fermi_level_percent": {"Am 5f": 67, "S 3p": 24, "Ag 4d": 4, "Ra 6d": 1, "the rest": 3}, "states_at_the_fermi_level_per_eV_per_atom_of_its_element": {"Ag 4d": 0.018, "Ra 6d": 0.014, "Am 6d": 0.005, "Am 5f": 1.37, "S 3p": 0.081}}, "structure": {"cell": {"a": 14.161, "b": 4.297, "c": 11.183, "beta": 93.64}, "sites": [["Ag", "2a", 0, 0, 0], ["Ag", "4i", 0.0227, 0, 0.254], ["Ag", "4i", 0.3613, 0, 0.0394], ["Ra", "4i", 0.2506, 0, 0.7102], ["Am", "2d", 0, 0.5, 0.5], ["S", "4i", 0.1256, 0, 0.4529], ["S", "4i", 0.158, 0, 0.092], ["S", "4i", 0.4199, 0, 0.2613]], "relaxed_in": "r²SCAN", "starting_structure": "a guess, made by putting other elements into another crystal's structure, with its cell estimated from like compounds, by learned potentials and a fit to DFT's volumes"}, "ground_state": {"method": "r²SCAN", "program": "our DFT code", "energy_above_hull_meV_per_atom": 0, "magnetic_order": "ferromagnetic", "kind_of_order_is_decided_in_this_method": false}, "notes_on_the_results": {"notes": ["Part of Am 6d lies far down, among the s bands, which pull its lower mark down to −12.8 eV, and can pull its centre too, which comes out at −4.96 eV, so neither is given as a value.", "Within 1.5 eV of the Fermi level the density of states, per eV and atom and averaged over about 0.1 eV, is highest (1.37) at −0.85 eV. It stays above half of that from −2.38 to −0.63 eV, which reaches beyond those 1.5 eV. Unaveraged, it is under 0.002, as in a gap or a very light band, from about +0.36 to +1.56 eV.", "The remaining notes are on the crystal's structure and ground state.", "The magnetic order is undecided, since the lowest states are too close to rank with confidence.", "The ground state's bands, in r²SCAN, touch or overlap only slightly, and that functional can close a real gap."]}, "run_times": {"this_property": ["Our DFT code, r²SCAN single point with density of states, 2 runs (14 atoms, 324 k-points, 1,536-point k-mesh for the density of states, spin-polarised): 3.0 to 7.1 min each on 16 vCPUs.", "Of these, the runs added for the analysis of the shells (methods run: r²SCAN) used 48 vCPU-minutes.", "Of these, the runs added for the analysis of the Fermi level (methods run: r²SCAN) used 1.9 vCPU-hours.", "A calculation may also rest on runs that weren't added for it."]}}